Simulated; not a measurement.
{"formula": "Ag2PdAlF6", "space_group": "P-1", "property": "altermagnetism and spin splitting", "method": {"name": "r²SCAN", "program": "dft", "known_error": "Its classing of a given order agreed with a second analysis for all 137 antiferromagnets in our tests, so it is as sure as the calculated order and structure."}, "notes": ["These values belong to the calculated collinear order, which may well not be the real one, and another order would have others.", "The remaining notes are on the crystal's structure and ground state.", "r²SCAN can choose the wrong magnetic order, or give one to a crystal that really has none."], "caution": "The crystal's structure or ground state is in some doubt; see the notes after the results.", "values": {"is_altermagnet": false, "largest_spin_moment_within_a_sphere_μB": 0.81}, "structure": {"cell": {"a": 5.101, "b": 5.279, "c": 5.475, "alpha": 65.44, "beta": 73.57, "gamma": 88.71}, "sites": [["Ag", "2i", 0.1974, 0.8092, 0.4822], ["Pd", "1a", 0, 0, 0], ["Al", "1e", 0.5, 0.5, 0], ["F", "2i", 0.2471, 0.38, 0.8864], ["F", "2i", 0.2519, 0.4306, 0.3302], ["F", "2i", 0.4041, 0.8567, 0.8419]], "relaxed_in": "r²SCAN", "starting_structure": "a calculated one from the Alexandria database"}, "ground_state": {"method": "r²SCAN", "program": "dft", "energy_above_hull_meV_per_atom": 60, "magnetic_order": "antiferromagnetic"}, "notes_on_the_results": {"notes": ["In the calculated order, spins are parallel out to 5.10 Å, and opposed in all of the Pd–Pd pairs at 5.28 Å and in all at 5.48 Å. The real crystal's pattern can be another.", "It isn't an altermagnet, since a translation takes one spin's atoms to the other's, which makes the two spins' bands the same at every k-point. None of the orders that were searched is one.", "The remaining notes are on the crystal's structure and ground state.", "Without a U, the gap in r²SCAN of a compound with moments on an open d shell can be several times too narrow."]}}